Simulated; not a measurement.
{"formula": "NbRh2Al3", "space_group": "P4/mmm", "property": "Bader charges", "method": {"name": "r²SCAN, with Bader's analysis of the density", "program": "our DFT code", "known_error": "In our tests on over 100 crystals, our DFT code's and VASP's mean charges of an element differed by 0.01 e in the median, and by about 0.3 e at most, in perchlorates, where our DFT code's match a calculation with all the electrons."}, "notes": ["Sites are numbered by element in the order of the structure's list, and are given only where an element's atoms differ by 0.05 e or more.", "A Bader charge is not an oxidation state: in a salt it's usually smaller, and in an alloy it also counts how the atoms share the space.", "Our own script averages the atoms' charges, and gives any maximum of the density on a bond between two like atoms of a non-metal or metalloid to those atoms.", "Electrons between the atoms, as in an electride, count as an atom's unless the density has a maximum there."], "structure": {"cell": {"a": 2.952, "c": 9.883}, "sites": [["Nb", "1a", 0, 0, 0], ["Rh", "2g", 0, 0, 0.3473], ["Al", "1d", 0.5, 0.5, 0.5], ["Al", "2h", 0.5, 0.5, 0.197]], "relaxed_in": "r²SCAN", "starting_structure": "a calculated one from the Alexandria database"}, "values": {"mean_charges_e": {"Nb": 0.01, "Rh": -2.29, "Al": 1.52}, "charges_of_unlike_sites_e": {"Al1": 2.1, "Al2": 1.23}, "mean_basin_volumes_Å3": {"Nb": 18.7, "Rh": 22.3, "Al": 7.6}}, "ground_state": {"method": "r²SCAN", "program": "our DFT code", "energy_above_hull_meV_per_atom": 30, "magnetic_order": "none"}, "run_times": {"this_property": ["Our DFT code, r²SCAN single point with Bader charges (6 atoms, 1,014 k-points): 12 s on 4 vCPUs (AMD EPYC)."]}}